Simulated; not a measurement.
{"formula": "C16H18O4", "space_group": "P-1", "property": "relaxed structure and formation energy", "method": {"name": "r²SCAN+rVV10", "program": "dft", "known_error": "On molecular and organic crystals with hydrogen in our tests, none with a Hubbard U, it put 14 formation energies 0.1 eV per atom below their measured enthalpies, and made volumes 5% too small, on average. Its competing phases and elements may have used any of our builds. Put on one zero, their energies agreed within 0.13 meV per atom in nine of ten, but about one magnetic run in fifty ended in another state."}, "notes": ["The hull is built from a list of measured and predicted phases of these elements, in the same method. Most of those were relaxed by a learned potential and then loosely by DFT, which in a few left the potential's cell as it was.", "The formation energy leaves out zero-point energy, which matters with so much hydrogen.", "The cohesive energy is relative to free atoms, and not to free molecules.", "An organic compound can lie far above the hull and still keep, since its bonds change only over high barriers.", "The groups are judged by their atoms' distances, and leave out bonds to metals.", "A label such as C1 counts that element's sites, in the structure's order.", "The formation energy is relative to graphite, H₂ molecules and O₂ molecules.", "Our list of phases has no other structure of this formula, so none was compared.", "In a crystal of molecules, the gap in r²SCAN+rVV10 was typically 35 to 45% narrower than by G₀W₀ in our tests."], "values": {"formation_energy_eV_per_atom": -0.236, "energy_above_hull_meV_per_atom": 186, "cohesive_energy_eV_per_atom": 4.89, "band_gap_eV": 3.44, "gap_is_direct": true, "least_direct_gap_eV": 3.44, "density_g_per_cm3": 1.54, "volume_Å3_per_atom": 7.79, "magnetic_order": "none", "covalent_groups_of_non_metals_per_formula_unit": {"C16H18O4": 1}, "dimensions_of_bonding": 0, "is_polar": false, "nearest_neighbours_Å": {"C–H": 1.09, "C–O": 1.21, "C–C": 1.5}, "neighbours": {"C1, C8 and C16": "1 O at 1.21 to 1.22 Å and 2 C at 1.50 to 1.53 Å", "C2": "1 O at 1.45 Å and 3 C (1 at 1.51 and 2 at 1.53 Å)", "C3": "1 H at 1.09 Å and 3 C (1 at 1.51 and 2 at 1.54 Å)", "C4, C5, C6, C10, C11, C13, C14 and C15": "2 H at 1.09 to 1.10 Å (107 to 108° apart) and 2 C at 1.50 to 1.55 Å (C–C–C 102 to 111°)", "C7": "1 H at 1.09 Å, 1 O at 1.46 Å and 2 C at 1.51 and 1.55 Å", "C9 and C12": "4 C at 1.51 to 1.58 Å", "H1, H2, H3, H4, H5, H6, H7, H8, H9, H10, H11, H12, H13, H14, H15, H16, H17 and H18": "1 C at 1.09 to 1.10 Å", "O1": "2 C at 1.45 and 1.46 Å (107° apart)", "O2, O3 and O4": "1 C at 1.21 to 1.22 Å"}, "lowest_mixture_of_other_formulas": [{"formula": "C", "share_of_atoms": 0.355}, {"formula": "CH4", "space_group": "I-43m", "share_of_atoms": 0.329, "formation_energy_eV_per_atom": -0.258, "structure_is_from": "the Materials Project"}, {"formula": "H2O", "space_group": "R-3", "share_of_atoms": 0.316, "formation_energy_eV_per_atom": -1.067, "structure_is_from": "the Materials Project"}], "energy_above_that_mixture_meV_per_atom": 186}, "structure": {"cell": {"a": 6.629, "b": 8.529, "c": 11.268, "alpha": 101.67, "beta": 98.83, "gamma": 103.72}, "sites": [["C", "2i", -0.0009, 0.0911, 0.3506], ["C", "2i", 0.0553, 0.037, 0.2245], ["C", "2i", 0.0669, 0.7506, 0.1382], ["C", "2i", 0.0709, 0.1273, 0.8631], ["C", "2i", 0.1513, 0.7535, 0.2744], ["C", "2i", 0.1944, 0.2255, 0.4291], ["C", "2i", 0.2353, 0.3137, 0.24], ["C", "2i", 0.2615, 0.8134, 0.0888], ["C", "2i", 0.2916, 0.0494, 0.2648], ["C", "2i", 0.299, 0.604, 0.6949], ["C", "2i", 0.315, 0.9224, 0.3422], ["C", "2i", 0.344, 0.2376, 0.3373], ["C", "2i", 0.3701, 0.3882, 0.1574], ["C", "2i", 0.3786, 0.9958, 0.1498], ["C", "2i", 0.414, 0.5025, 0.7656], ["C", "2i", 0.4266, 0.6697, 0.6072], ["H", "2i", 0.0208, 0.3749, 0.9164], ["H", "2i", 0.0162, 0.7329, 0.3199], ["H", "2i", 0.11, 0.1095, 0.9561], ["H", "2i", 0.1565, 0.3427, 0.4612], ["H", "2i", 0.141, 0.5303, 0.6418], ["H", "2i", 0.1754, 0.4105, 0.2904], ["H", "2i", 0.2192, 0.177, 0.8351], ["H", "2i", 0.2234, 0.6524, 0.2795], ["H", "2i", 0.2565, 0.1868, 0.5105], ["H", "2i", 0.2802, 0.7084, 0.7632], ["H", "2i", 0.2925, 0.9593, 0.4362], ["H", "2i", 0.2878, 0.4618, 0.1091], ["H", "2i", 0.3176, 0.4547, 0.8274], ["H", "2i", 0.3546, 0.0654, 0.08], ["H", "2i", 0.3974, 0.2928, 0.0866], ["H", "2i", 0.432, 0.3957, 0.6996], ["H", "2i", 0.4763, 0.9105, 0.3497], ["H", "2i", 0.4512, 0.9925, 0.8273], ["O", "2i", 0.0528, 0.1762, 0.17], ["O", "2i", 0.1673, 0.9613, 0.6203], ["O", "2i", 0.3258, 0.7272, 0.0121], ["O", "2i", 0.3535, 0.6444, 0.4968]], "relaxed_in": "r²SCAN+rVV10", "before_relaxation": {"source": "a measured one from the Crystallography Open Database", "space_group": "P-1", "cell": {"a": 6.734, "b": 8.672, "c": 11.458, "alpha": 102.25, "beta": 98.41, "gamma": 104.21}, "sites": [["C", "2i", 0.0005, 0.0885, 0.349], ["C", "2i", 0.0568, 0.0336, 0.2247], ["C", "2i", 0.0672, 0.7492, 0.1409], ["C", "2i", 0.0685, 0.1309, 0.8614], ["C", "2i", 0.1504, 0.7538, 0.275], ["C", "2i", 0.1936, 0.2233, 0.4263], ["C", "2i", 0.2371, 0.3069, 0.2393], ["C", "2i", 0.2594, 0.8114, 0.0914], ["C", "2i", 0.2894, 0.0468, 0.2647], ["C", "2i", 0.3031, 0.6057, 0.6946], ["C", "2i", 0.3118, 0.9228, 0.3416], ["C", "2i", 0.3422, 0.2334, 0.3355], ["C", "2i", 0.3716, 0.3818, 0.159], ["C", "2i", 0.3756, 0.9928, 0.1508], ["C", "2i", 0.4169, 0.5074, 0.7639], ["C", "2i", 0.4307, 0.6735, 0.6092], ["H", "2i", 0.0144, 0.3651, 0.9072], ["H", "2i", 0.0321, 0.7352, 0.3174], ["H", "2i", 0.1047, 0.1187, 0.9452], ["H", "2i", 0.1612, 0.329, 0.4531], ["H", "2i", 0.1645, 0.5332, 0.6472], ["H", "2i", 0.1827, 0.3945, 0.2839], ["H", "2i", 0.2001, 0.1738, 0.8349], ["H", "2i", 0.2176, 0.6646, 0.2773], ["H", "2i", 0.254, 0.192, 0.4988], ["H", "2i", 0.2802, 0.6975, 0.7539], ["H", "2i", 0.2855, 0.9627, 0.4238], ["H", "2i", 0.2991, 0.447, 0.1164], ["H", "2i", 0.3295, 0.4609, 0.8175], ["H", "2i", 0.3529, 0.06, 0.093], ["H", "2i", 0.3936, 0.293, 0.0966], ["H", "2i", 0.4385, 0.4148, 0.7047], ["H", "2i", 0.4556, 0.9114, 0.3511], ["H", "2i", 0.4722, 0.9927, 0.826], ["O", "2i", 0.0569, 0.1698, 0.1695], ["O", "2i", 0.1627, 0.9653, 0.6218], ["O", "2i", 0.3218, 0.7259, 0.0152], ["O", "2i", 0.3592, 0.6506, 0.5011]]}}, "measured": ["Measured at 110 K: a = 6.734 Å, b = 8.672 Å, c = 11.458 Å, α = 102.25°, β = 98.41° and γ = 104.21° (Nicolaou et al., Chemical communications (Cambridge, England), 2009; COD 7105126). The relaxed volume is 4.4% smaller. In the measured cell, the relaxed fractional coordinates put every atom but H within 0.07 Å of its measured place, and every H within 0.20 Å. A measured place of H is often rough, above all where it was found with X-rays, which hardly see H and put it too near the atom that it is bonded to."], "notes_on_the_results": {"notes": ["DFT reaches this structure both by itself and after a learned potential has taken the relaxation's first steps. No distortion of lower symmetry was looked for, except any that an order of spins or orbitals brings, so the crystal may be unstable against one.", "The strongest bonds, judged by their lengths, form separate C₁₆H₁₈O₄ groups, and the shortest contact between those is H–H at 2.04 Å. Between atoms other than H it is C–O at 3.07 Å.", "No moments survive from a start with parallel spins.", "The band gap is direct, at the zone-boundary point k = (0.5, 0, −0.5). Here k is in the reciprocal axes of the conventional cell."]}, "run_times": {"relaxation_and_ground_state": ["The learned potential PET-MAD, first guess at the structure, which DFT may not use (76 atoms): 78 s on 4 vCPUs (Intel Xeon).", "r²SCAN+rVV10 single point, 2 runs (76 atoms, spin-polarised): 21 s (16 k-points) and 25 s (18 k-points) on 16 vCPUs (Intel Xeon).", "r²SCAN+rVV10 relaxation, 4 runs (76 atoms): from 17 s (12 k-points, 6 steps) to 45 s (18 k-points, 13 steps) on 16 vCPUs (Intel Xeon), summing to 2.0 min.", "r²SCAN+rVV10 single point with band energies, 3 runs (76 atoms, 16 k-points): from 6 s (bands at 15 k-points) to 17 s (bands at 84 k-points) on 16 vCPUs (AMD EPYC), summing to 33 s.", "Together these used 59 vCPU-minutes."]}}